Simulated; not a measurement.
{"material": "amorphous Si₇₈La₂₂ oxynitride with 35% N", "nominal_atomic_percent": {"La": 8.43, "N": 21.58, "O": 40.08, "Si": 29.9}, "how_its_cells_were_made": "The learned potential PET-MAD-S 1.6 cooled 6 melts of about 100 atoms (starting temperature 3700 to 4400 K) at 81 to 97 K/ps, with its pressure corrected to DFT's, to 45% of their starting temperature, and then to 300 K in a few ps. VASP, in r²SCAN+rVV10 without spin, then relaxed each glass's atoms and volume at 0 K. Springs kept the hot anions from pairing. So fast a quench leaves more disorder than a real glass has, and the composition may really crystallise or unmix.", "cell": "Number 6 of 6. One cell's values scatter about the glass's.", "atoms_in_the_cell": {"La": 9, "N": 21, "O": 40, "Si": 29}, "structure": {"method": "A learned potential's quench, last relaxed in r²SCAN+rVV10 by our DFT code.", "cubic_cell_side_angstrom": 11.042, "positions_angstrom": {"La": [[9.64, 0.08, 8.47], [5.08, 7.76, 3.3], [9.46, 2.12, 0.85], [9.62, 4.38, 8.15], [11.0, 3.8, 4.69], [1.79, 10.38, 2.92], [0.02, 5.86, 0.76], [5.43, 2.58, 9.44], [3.87, 8.82, 7.8]], "N": [[2.53, 7.73, 2.77], [5.45, 1.61, 3.05], [11.02, 6.42, 3.23], [0.86, 2.08, 0.31], [2.53, 3.64, 4.83], [6.88, 0.81, 8.17], [9.51, 7.67, 5.16], [4.42, 0.99, 0.35], [6.44, 8.54, 1.35], [6.73, 6.47, 5.25], [4.82, 3.69, 1.19], [8.92, 8.75, 0.82], [5.04, 9.87, 9.71], [5.56, 0.57, 5.65], [7.15, 4.78, 8.98], [2.27, 4.81, 7.3], [3.7, 4.54, 9.84], [0.79, 4.4, 9.63], [8.6, 6.77, 7.88], [3.41, 0.23, 7.49], [2.78, 2.11, 2.38]], "O": [[8.77, 5.13, 4.17], [10.22, 10.41, 4.55], [1.86, 6.36, 5.18], [7.07, 7.35, 9.99], [6.81, 3.51, 4.76], [6.12, 5.32, 3.06], [0.95, 1.54, 4.12], [3.42, 9.23, 0.81], [8.15, 1.39, 3.85], [1.66, 7.22, 0.09], [9.42, 0.04, 2.29], [10.38, 8.92, 6.98], [2.52, 10.69, 9.92], [3.99, 6.42, 0.95], [4.58, 5.16, 6.04], [0.13, 3.55, 2.27], [5.71, 6.82, 7.82], [8.34, 7.14, 2.8], [7.39, 2.79, 10.68], [0.39, 9.59, 1.48], [7.78, 9.61, 3.49], [6.38, 9.58, 7.38], [10.94, 6.19, 6.9], [4.34, 10.09, 3.49], [7.35, 3.23, 2.25], [3.42, 1.08, 4.81], [10.25, 2.24, 9.29], [4.17, 2.77, 6.86], [9.29, 4.55, 10.84], [0.73, 0.01, 8.02], [4.48, 7.81, 5.73], [8.16, 10.84, 5.74], [0.96, 8.7, 4.65], [9.9, 0.03, 10.81], [9.91, 3.15, 6.39], [7.67, 9.83, 9.83], [2.22, 4.47, 1.16], [1.98, 2.14, 8.88], [6.94, 5.26, 0.62], [2.05, 7.49, 7.7]], "Si": [[7.7, 4.4, 10.5], [1.56, 6.31, 6.79], [9.69, 7.36, 6.85], [9.45, 6.62, 3.84], [1.35, 7.22, 3.86], [7.89, 8.59, 2.2], [4.38, 2.02, 1.66], [3.39, 4.11, 6.17], [6.27, 4.38, 1.75], [2.14, 0.5, 8.57], [0.7, 2.68, 9.82], [1.49, 2.99, 1.53], [3.92, 10.5, 10.8], [6.82, 11.03, 6.63], [6.4, 10.34, 8.91], [3.68, 4.85, 0.47], [7.37, 8.61, 10.95], [10.53, 9.03, 5.32], [5.42, 6.56, 6.21], [7.1, 5.11, 4.42], [9.97, 10.08, 1.04], [7.13, 6.46, 8.62], [6.91, 2.37, 3.59], [4.88, 0.4, 4.1], [2.4, 2.22, 4.06], [8.72, 10.88, 4.0], [2.82, 7.68, 1.07], [4.12, 1.19, 6.41], [2.3, 4.57, 8.97]]}}, "density": {"method": "The volume that VASP's r²SCAN+rVV10 gave after the learned potential's quench.", "known_error": "It was 4% from the measured density (root mean square) in 45 oxide glasses and dense films.", "g_per_cm3": 3.7}, "thermal_conductivity": {"method": "Calculated by the harmonic theory of Allen and Feldman, in r²SCAN+rVV10 without spin, by our plane-wave PAW DFT code. That relaxed the cell's atoms again at its volume, to 0.003 eV/Å, and found its force constants by perturbation theory, at 500 eV and Γ. They were interpolated to 4×4×4 wavevectors, with the long-ranged forces of the Born charges. A mode's diffusivity sums its couplings to the others by the heat flux, and we gave that sum's delta function a Gaussian's standard deviation of 1.5 meV, which is four spacings of the lower half of the modes. The modes have Bose–Einstein statistics, and the structure is frozen at every temperature. Anharmonicity, the long free paths of sound waves, any electrons' heat and a film's interfaces are left out.", "known_error": "It usually reads low, and it failed its check on films. For about 55 bulk oxide glasses at room temperature, it gave a median 0.8 of the measured value, and 0.65 to 1.1 for eight in ten. About a quarter of those were measured as diffusivities, which we multiplied by our own heat capacities. For 19 oxide and nitride films the median was 0.8 too, but that range was 0.5 to 1.6, and it predicted the changes between one laboratory's films no better than assuming none. In–Zn and In–Ga–Zn oxides read 0.45 to 0.75, and no oxide of Hf or Zr could be checked. Other temperatures are nearly unchecked, and the cold values can be much lower still, as Si₃N₄'s was at 100 K.", "at_300_k_w_per_m_k": 0.753, "along_x_y_and_z_at_300_k_w_per_m_k": [0.62, 0.672, 0.966], "by_temperature_w_per_m_k": {"100 K": 0.341, "150 K": 0.495, "200 K": 0.607, "250 K": 0.69, "300 K": 0.753, "400 K": 0.837, "500 K": 0.889, "600 K": 0.923}}, "dielectric_response": {"method": "Perturbation theory in r²SCAN+rVV10 by our DFT code, on a shifted 2×2×2 mesh, with the ions' part from the harmonic modes at Γ. One soft mode can dominate that part in a cell.", "known_error": "These weren't themselves checked against measurements. In 356 oxide cells both constants were a median 2% above those of a method in VASP, whose static constant erred by about 25% against measured oxides. That one was 1.6 to 1.8 times too high for five of nine films with much La or Zr, and only 0.4 to 0.6 of the four highest measured constants, those of Nb₂O₅, SrTa₂O₆, LaLuO₃ and a bismuth borate.", "electronic_dielectric_constant": 3.31, "static_dielectric_constant": 10.4, "mean_born_charges_e": {"La": 3.98, "N": -2.27, "O": -2.0, "Si": 3.16}}, "run_times": ["r²SCAN+rVV10 relaxation, perturbation theory with a field and Allen–Feldman sums in our DFT code (99 atoms): 494 s on 16 vCPUs (AMD EPYC)."]}